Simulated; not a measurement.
{"formula": "NbCoNi2", "space_group": "Amm2", "property": "Bader charges", "method": {"name": "r²SCAN, with Bader's analysis of the density", "program": "our DFT code", "known_error": "In our tests on over 100 crystals, our DFT code's and VASP's mean charges of an element differed by 0.01 e in the median, and by about 0.3 e at most, in perchlorates, where our DFT code's match a calculation with all the electrons."}, "notes": ["A Bader charge is not an oxidation state: in a salt it's usually smaller, and in an alloy it also counts how the atoms share the space.", "Our own script averages the atoms' charges, and gives any maximum of the density on a bond between two like atoms of a non-metal or metalloid to those atoms.", "Electrons between the atoms, as in an electride, count as an atom's unless the density has a maximum there.", "The remaining notes are on the crystal's structure and ground state.", "r²SCAN puts the magnetic metals Cr, Fe and Co too low in energy beside many of their compounds, so one that has been made can seem unstable, most of all where that element is among its competing phases.", "r²SCAN can give a metal moments that are too large, or that the real one lacks, and can choose the wrong order."], "structure": {"cell": {"a": 4.168, "b": 5.183, "c": 8.86}, "sites": [["Nb", "2a", 0, 0, 0], ["Nb", "2b", 0.5, 0, 0.3275], ["Co", "4d", 0, 0.2381, 0.7441], ["Ni", "2a", 0, 0, 0.5024], ["Ni", "2b", 0.5, 0, 0.8235], ["Ni", "4e", 0.5, 0.2392, 0.5835]], "relaxed_in": "r²SCAN", "starting_structure": "a guess, made by putting other elements into another crystal's structure, and relaxing or resizing it with learned potentials"}, "values": {"mean_charges_e": {"Nb": 1.27, "Co": -0.37, "Ni": -0.45}, "mean_basin_volumes_Å3": {"Nb": 12.3, "Co": 11.8, "Ni": 11.9}}, "ground_state": {"method": "r²SCAN", "program": "our DFT code", "energy_above_hull_meV_per_atom": 13, "magnetic_order": "antiferromagnetic"}, "run_times": {"this_property": ["Our DFT code, r²SCAN single point with Bader charges (8 atoms, 960 k-points, spin-polarised): 3.5 min on 16 vCPUs (AMD EPYC)."]}}